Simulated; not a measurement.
{"material": "amorphous Ta₀.₉La₀.₁O₂.₄ on monolayer MoS₂", "family": "amorphous insulators on monolayer channels", "design": {"channel": "MoS2", "host": "Ta", "guest": "La", "share": 0.1, "nitrogen": 0}, "what": "one periodic stack of amorphous Ta₀.₉La₀.₁O₂.₄ and monolayer MoS₂, with two interfaces", "formula": "La3Mo12Ta27H8O76S24", "method": "A stack is periodic, with one perfect trigonal prismatic sheet of 12 formula units between the two faces of a film of the insulator. The film was melted and quenched alone by the learned potential PET-MAD, with every mass set to 25 u, and four hydrogens on each face, which extra anions balance (two H₂O in an oxide). Restraints kept it within 21 Å, the anions apart, and each hydrogen on an anion near its face. That potential, with D3's dispersion, laid the sheet on the film and set the stack's height. Then r²SCAN+rVV10 relaxed its atoms for up to about eight steps at Γ, and r²SCAN at one other k-point lined up the sheet and the film's middle by the potentials at their atoms. The insulator's edges are medians over 6 cells of the glass alone, which PET-MAD quenched and r²SCAN relaxed. They are from PBE0 with 1/ε∞ of exact exchange, in one snapshot of PET-MAD's zero-point and 300 K vibrations. The sheet is cut from the 2H crystal, as r²SCAN+rVV10 relaxes that. Its edges are the free sheet's in HSE06, each moved as spin–orbit coupling moves r²SCAN's. The code is our DFT code, but for the crystal, the spin–orbit shifts and the glass's ε∞, which are VASP's.", "check_against_measurements": {"summary": "This method failed its check, against 20 barriers for holes by photoemission on MoS₂ and WS₂ of one or more layers. A change of insulator was 1.31 eV off (root mean square), where 0.5 was allowed and predicting no change gives 1.28. The values were 1.0 eV off, and the worst, one each of TiO₂ and ZnO, 2.5 eV. Three changes of channel on silica were 0.95 eV off, against 0.57. Six conduction edges by internal photoemission were from 0.4 eV too low to 1.4 eV too high. These figures are from before hydrogen was tethered to the anions in the melt. The channel's gap, which the barrier for electrons subtracts, is unchecked, as are the density, the permittivity and the bonds.", "properties": {}}, "caveats": ["The barriers rest on the dipoles of the film's faces, which the potential and the assumed amount of hydrogen set, and the standard errors leave that out. The potential feels no long-range field, and nothing keeps a film unpolarised. So a stack's barriers are for the film's middle, between faces whose own can differ by 2 eV. An insulator that is grown on a sheet may meet it quite differently, and its screening of the sheet's gap isn't included.", "A stack has a gap if r²SCAN gives it over 0.3 eV at its one k-point. The others are averaged in, and the mean is unsound if they are the majority.", "By our own rule, a cell is partly crystallised if its cations' strongest Bragg peak is over half a perfect crystal's. Glassy ones have 0.15 to 0.4 of it, and some lie between.", "The hybrid's gaps of these glasses can miss those of real films by about 2 eV either way. Silica's is 9.9 eV against a measured 8.9 (Afanas'ev and Stesmans, 2000).", "The quick quench leaves defects in some films, such as molecules of water, or silicon with under four anions."], "this_stack": {"electron_barrier_ev": 2.001, "hole_barrier_ev": 1.486, "r2scan_gap_at_one_k_point_ev": 2.099}, "mean_of_all_stacks": {"electron_barrier_ev": 1.237, "hole_barrier_ev": 2.247, "percent_with_a_gap": 100.0}, "partly_crystallised": false, "strongest_bragg_peak_of_the_cations": 0.292, "closest_pair_across_without_hydrogen": {"atoms": "S–O", "angstrom": 2.93}, "hydrogens_on_no_anion": 0, "oxygens_with_two_or_more_hydrogens": 1, "quench_ps": 14.4, "structure_from_learned_potential": {"lattice_angstrom": [[11.0, 0.0, 0.0], [-5.5, 9.526, 0.0], [0.0, 0.0, 24.92]], "sites_fractional": [["Mo", 0.1695, 0.6734, 0.0584], ["S", 0.8355, 0.3407, 0.9974], ["S", 0.8365, 0.3412, 0.1221], ["Mo", 0.335, 0.0069, 0.0591], ["S", 0.0012, 0.6729, 0.9965], ["S", 0.0023, 0.6738, 0.1197], ["Mo", 0.1687, 0.1738, 0.0593], ["S", 0.8337, 0.8404, 0.9968], ["S", 0.836, 0.8417, 0.1219], ["Mo", 0.336, 0.5074, 0.0597], ["S", 0.0019, 0.1734, 0.9969], ["S", 0.0019, 0.1734, 0.1216], ["Mo", 0.5023, 0.8403, 0.0593], ["S", 0.1701, 0.5065, 0.9967], ["S", 0.1692, 0.5079, 0.1216], ["Mo", 0.5016, 0.3407, 0.0605], ["S", 0.1686, 0.0071, 0.9966], ["S", 0.1686, 0.0068, 0.1212], ["Mo", 0.6688, 0.676, 0.0601], ["S", 0.3368, 0.3416, 0.9973], ["S", 0.3344, 0.3406, 0.1223], ["Mo", 0.8352, 0.0068, 0.0593], ["S", 0.5022, 0.6737, 0.9974], ["S", 0.5019, 0.6742, 0.1222], ["Mo", 0.6698, 0.1738, 0.0601], ["S", 0.3365, 0.8415, 0.9965], ["S", 0.3348, 0.8404, 0.1214], ["Mo", 0.8358, 0.5065, 0.0596], ["S", 0.5044, 0.1755, 0.9981], ["S", 0.5015, 0.1732, 0.1222], ["Mo", 0.001, 0.8407, 0.0587], ["S", 0.6695, 0.5096, 0.9991], ["S", 0.6697, 0.5085, 0.1222], ["Mo", 0.0029, 0.3406, 0.0594], ["S", 0.669, 0.0076, 0.9971], ["S", 0.6693, 0.0068, 0.122], ["Ta", 0.4845, 0.6742, 0.8406], ["Ta", 0.7897, 0.6527, 0.3699], ["O", 0.2873, 0.5585, 0.8291], ["Ta", 0.9899, 0.3242, 0.7358], ["Ta", 0.5136, 0.7507, 0.3566], ["O", 0.1187, 0.1878, 0.3498], ["O", 0.6387, 0.5588, 0.4226], ["O", 0.3567, 0.9886, 0.5154], ["O", 0.1543, 0.06, 0.4353], ["Ta", 0.7009, 0.918, 0.487], ["O", 0.6018, 0.8436, 0.4257], ["O", 0.8233, 0.9167, 0.6183], ["Ta", 0.1172, 0.8624, 0.2893], ["O", 0.3552, 0.6451, 0.4025], ["O", 0.2585, 0.7043, 0.5403], ["Ta", 0.0453, 0.1599, 0.4218], ["Ta", 0.1711, 0.8084, 0.6747], ["O", 0.6008, 0.2716, 0.689], ["O", 0.5553, 0.1996, 0.3182], ["O", 0.4232, 0.4714, 0.5122], ["Ta", 0.553, 0.4367, 0.4806], ["O", 0.0558, 0.2045, 0.7656], ["O", 0.726, 0.5398, 0.5233], ["O", 0.8404, 0.492, 0.8549], ["O", 0.153, 0.3033, 0.4681], ["O", 0.3313, 0.931, 0.2633], ["O", 0.9312, 0.2436, 0.3967], ["O", 0.998, 0.8971, 0.5375], ["O", 0.1263, 0.0155, 0.802], ["O", 0.3944, 0.2944, 0.2748], ["Ta", 0.181, 0.1425, 0.7318], ["O", 0.7725, 0.5258, 0.7469], ["O", 0.0084, 0.4832, 0.7707], ["Ta", 0.3936, 0.8792, 0.5597], ["Ta", 0.8807, 0.7209, 0.505], ["O", 0.0804, 0.5481, 0.4201], ["O", 0.5458, 0.5429, 0.703], ["O", 0.3989, 0.001, 0.8241], ["La", 0.6501, 0.8035, 0.6853], ["O", 0.869, 0.7404, 0.8226], ["O", 0.8903, 0.4011, 0.5608], ["O", 0.8058, 0.3676, 0.4548], ["O", 0.5326, 0.3214, 0.7986], ["O", 0.9071, 0.7405, 0.4304], ["O", 0.1025, 0.118, 0.6663], ["O", 0.5316, 0.9226, 0.335], ["O", 0.0569, 0.165, 0.5664], ["O", 0.3, 0.8152, 0.7358], ["O", 0.42, 0.6561, 0.649], ["O", 0.4278, 0.2923, 0.4309], ["Ta", 0.9173, 0.9219, 0.8037], ["O", 0.7352, 0.7788, 0.5116], ["O", 0.0813, 0.8815, 0.6336], ["O", 0.0615, 0.7199, 0.2387], ["O", 0.5621, 0.8823, 0.5435], ["O", 0.8273, 0.9922, 0.8432], ["O", 0.0077, 0.6606, 0.5265], ["O", 0.2488, 0.0122, 0.7194], ["O", 0.328, 0.371, 0.6122], ["O", 0.6239, 0.0012, 0.6887], ["O", 0.3594, 0.6587, 0.3048], ["O", 0.5739, 0.7746, 0.7788], ["O", 0.0962, 0.6289, 0.6386], ["O", 0.1016, 0.0056, 0.2479], ["O", 0.3635, 0.1686, 0.8904], ["Ta", 0.0744, 0.5589, 0.5684], ["O", 0.3503, 0.3094, 0.724], ["O", 0.1425, 0.2902, 0.2478], ["Ta", 0.354, 0.478, 0.6721], ["Ta", 0.231, 0.3239, 0.5422], ["O", 0.5211, 0.8245, 0.8813], ["O", 0.1795, 0.4301, 0.7016], ["Ta", 0.9352, 0.6064, 0.799], ["La", 0.6334, 0.0234, 0.8184], ["O", 0.8669, 0.9153, 0.7345], ["O", 0.8169, 0.5014, 0.3573], ["O", 0.9112, 0.2892, 0.6642], ["Ta", 0.7085, 0.184, 0.6697], ["Ta", 0.5853, 0.4015, 0.7334], ["O", 0.1561, 0.4459, 0.561], ["O", 0.2527, 0.0423, 0.3278], ["O", 0.1894, 0.7758, 0.344], ["O", 0.3449, 0.8955, 0.6298], ["O", 0.7922, 0.2117, 0.7526], ["O", 0.1188, 0.7396, 0.8317], ["O", 0.6551, 0.7039, 0.3383], ["Ta", 0.9165, 0.4066, 0.3923], ["Ta", 0.0061, 0.9943, 0.6021], ["O", 0.4076, 0.0345, 0.412], ["Ta", 0.3307, 0.1131, 0.4634], ["Ta", 0.4302, 0.0285, 0.3368], ["Ta", 0.7302, 0.266, 0.5232], ["Ta", 0.2368, 0.8946, 0.7868], ["La", 0.6107, 0.3858, 0.8847], ["O", 0.9428, 0.7912, 0.3255], ["Ta", 0.2042, 0.6161, 0.353], ["O", 0.6601, 0.1892, 0.8834], ["O", 0.0464, 0.4603, 0.3243], ["O", 0.2909, 0.1906, 0.5268], ["O", 0.043, 0.7519, 0.7344], ["Ta", 0.2016, 0.1793, 0.2855], ["O", 0.5515, 0.5622, 0.8678], ["O", 0.8864, 0.0107, 0.4525], ["O", 0.5613, 0.2678, 0.5084], ["O", 0.6646, 0.1725, 0.5959], ["O", 0.741, 0.1147, 0.4977], ["H", 0.3495, 0.8614, 0.2477], ["H", 0.0583, 0.6913, 0.2019], ["H", 0.4676, 0.2749, 0.2888], ["H", 0.1017, 0.3439, 0.2616], ["H", 0.7398, 0.2153, 0.9065], ["H", 0.2195, 0.5883, 0.8231], ["H", 0.2814, 0.164, 0.8746], ["H", 0.3784, 0.1006, 0.8689]]}, "structure_after_r2scan": {"lattice_angstrom": [[11.0, 0.0, 0.0], [-5.5, 9.526, 0.0], [0.0, 0.0, 24.92]], "sites_fractional": [["Mo", 0.2298, 0.7148, 0.0557], ["S", 0.8955, 0.3804, 0.9938], ["S", 0.8969, 0.3814, 0.1194], ["Mo", 0.3941, 0.0467, 0.0571], ["S", 0.0619, 0.7146, 0.9936], ["S", 0.0633, 0.714, 0.1181], ["Mo", 0.2287, 0.2138, 0.0568], ["S", 0.8956, 0.8818, 0.9937], ["S", 0.8948, 0.8817, 0.1196], ["Mo", 0.3966, 0.5489, 0.0562], ["S", 0.0628, 0.2141, 0.9937], ["S", 0.062, 0.2145, 0.1189], ["Mo", 0.5622, 0.8819, 0.0563], ["S", 0.2297, 0.5481, 0.9931], ["S", 0.2295, 0.5484, 0.1187], ["Mo", 0.562, 0.3814, 0.0572], ["S", 0.2264, 0.0452, 0.9949], ["S", 0.2281, 0.0474, 0.1199], ["Mo", 0.7287, 0.7159, 0.0566], ["S", 0.3951, 0.3809, 0.994], ["S", 0.3953, 0.3819, 0.1194], ["Mo", 0.8955, 0.048, 0.0564], ["S", 0.5629, 0.7165, 0.9934], ["S", 0.5622, 0.7153, 0.1191], ["Mo", 0.7296, 0.2147, 0.0571], ["S", 0.3958, 0.8823, 0.9934], ["S", 0.395, 0.8801, 0.1193], ["Mo", 0.8961, 0.5471, 0.0565], ["S", 0.5617, 0.213, 0.9954], ["S", 0.5618, 0.2142, 0.1198], ["Mo", 0.061, 0.8808, 0.057], ["S", 0.7302, 0.5497, 0.9947], ["S", 0.7298, 0.5489, 0.1193], ["Mo", 0.0629, 0.3813, 0.0561], ["S", 0.7291, 0.0489, 0.9937], ["S", 0.729, 0.0477, 0.1194], ["Ta", 0.4733, 0.6582, 0.8318], ["Ta", 0.7719, 0.6361, 0.3715], ["O", 0.2958, 0.5377, 0.7986], ["Ta", 0.963, 0.3136, 0.7364], ["Ta", 0.4938, 0.7354, 0.3618], ["O", 0.0879, 0.1567, 0.3497], ["O", 0.6308, 0.5474, 0.4288], ["O", 0.3423, 0.9811, 0.5208], ["O", 0.1423, 0.0497, 0.4384], ["Ta", 0.6846, 0.9065, 0.4914], ["O", 0.5863, 0.8365, 0.4295], ["O", 0.8089, 0.9097, 0.6135], ["Ta", 0.1002, 0.8404, 0.2906], ["O", 0.3379, 0.6338, 0.4087], ["O", 0.2417, 0.6993, 0.5459], ["Ta", 0.0275, 0.1424, 0.4234], ["Ta", 0.1499, 0.7985, 0.6766], ["O", 0.5617, 0.2375, 0.6967], ["O", 0.5352, 0.1821, 0.3209], ["O", 0.4077, 0.4662, 0.5135], ["Ta", 0.5376, 0.4245, 0.4857], ["O", 0.0278, 0.1951, 0.7665], ["O", 0.7084, 0.5282, 0.5294], ["O", 0.8203, 0.4843, 0.8576], ["O", 0.1421, 0.2935, 0.4657], ["O", 0.3171, 0.9097, 0.2666], ["O", 0.9108, 0.2251, 0.3995], ["O", 0.9818, 0.879, 0.5363], ["O", 0.0892, 0.9985, 0.8031], ["O", 0.3708, 0.273, 0.2778], ["Ta", 0.145, 0.1264, 0.7313], ["O", 0.7506, 0.501, 0.7467], ["O", 0.9895, 0.4728, 0.7743], ["Ta", 0.3803, 0.8723, 0.5653], ["Ta", 0.8592, 0.7066, 0.5037], ["O", 0.0596, 0.5287, 0.426], ["O", 0.5266, 0.5256, 0.702], ["O", 0.3706, 0.0012, 0.8252], ["La", 0.6417, 0.7872, 0.6829], ["O", 0.8348, 0.7227, 0.8185], ["O", 0.8648, 0.3903, 0.5678], ["O", 0.7863, 0.3491, 0.4599], ["O", 0.5036, 0.3348, 0.8029], ["O", 0.8945, 0.7355, 0.4288], ["O", 0.081, 0.1113, 0.6633], ["O", 0.5122, 0.9062, 0.3385], ["O", 0.0416, 0.1545, 0.5622], ["O", 0.2761, 0.8077, 0.74], ["O", 0.4011, 0.6467, 0.6565], ["O", 0.4191, 0.2819, 0.4339], ["Ta", 0.8814, 0.9057, 0.8017], ["O", 0.7158, 0.7631, 0.5135], ["O", 0.0663, 0.8744, 0.6332], ["O", 0.0566, 0.6955, 0.2415], ["O", 0.5446, 0.867, 0.5477], ["O", 0.8026, 0.9873, 0.8422], ["O", 0.9858, 0.6416, 0.5227], ["O", 0.2162, 0.9981, 0.721], ["O", 0.3009, 0.37, 0.6131], ["O", 0.6055, 0.979, 0.6954], ["O", 0.3377, 0.6407, 0.3106], ["O", 0.6059, 0.7682, 0.7798], ["O", 0.0746, 0.6196, 0.6394], ["O", 0.0843, 0.9814, 0.2481], ["O", 0.3524, 0.1649, 0.8907], ["Ta", 0.0524, 0.5502, 0.5689], ["O", 0.3172, 0.2925, 0.7246], ["O", 0.1229, 0.268, 0.248], ["Ta", 0.3273, 0.4648, 0.6764], ["Ta", 0.215, 0.3213, 0.5411], ["O", 0.4685, 0.7984, 0.8674], ["O", 0.1454, 0.4148, 0.6988], ["Ta", 0.9114, 0.5946, 0.8004], ["La", 0.6058, 0.0113, 0.8158], ["O", 0.8662, 0.9196, 0.7293], ["O", 0.7958, 0.4812, 0.3621], ["O", 0.8767, 0.2717, 0.6658], ["Ta", 0.6765, 0.1605, 0.6745], ["Ta", 0.5603, 0.3859, 0.7354], ["O", 0.1276, 0.4336, 0.5549], ["O", 0.2316, 0.0202, 0.3292], ["O", 0.1714, 0.7623, 0.3498], ["O", 0.3303, 0.8872, 0.6353], ["O", 0.765, 0.2034, 0.7549], ["O", 0.0896, 0.7326, 0.8338], ["O", 0.6344, 0.6863, 0.3433], ["Ta", 0.8956, 0.3878, 0.3971], ["Ta", 0.9928, 0.9868, 0.5994], ["O", 0.3919, 0.0217, 0.4159], ["Ta", 0.3178, 0.104, 0.4678], ["Ta", 0.4111, 0.0121, 0.3409], ["Ta", 0.7118, 0.251, 0.5297], ["Ta", 0.2082, 0.8874, 0.7892], ["La", 0.5874, 0.3853, 0.8886], ["O", 0.9205, 0.7616, 0.3225], ["Ta", 0.184, 0.6017, 0.3597], ["O", 0.6535, 0.1982, 0.873], ["O", 0.0274, 0.4482, 0.3296], ["O", 0.2801, 0.1882, 0.5294], ["O", 0.0169, 0.7343, 0.7341], ["Ta", 0.1775, 0.1551, 0.2863], ["O", 0.5285, 0.5599, 0.8756], ["O", 0.8709, 0.9966, 0.4564], ["O", 0.5447, 0.2554, 0.5135], ["O", 0.6317, 0.1475, 0.5997], ["O", 0.7311, 0.1034, 0.5045], ["H", 0.3407, 0.8408, 0.2547], ["H", 0.0904, 0.6693, 0.2109], ["H", 0.4445, 0.2548, 0.2916], ["H", 0.0832, 0.3258, 0.2577], ["H", 0.7533, 0.2653, 0.8713], ["H", 0.2231, 0.5616, 0.7912], ["H", 0.2684, 0.1622, 0.8778], ["H", 0.3611, 0.0954, 0.8666]]}, "definitions": "The barrier for holes is the channel's valence edge less the insulator's, and that for electrons is the insulator's conduction edge less the channel's. By our own rule, the glass's valence edge passes over one filled level for every 20 anions, which in oxides usually puts it 0.2 to 0.7 eV under the highest, and with nitrogen can put it further. Its conduction edge passes over up to as many empty levels that are spread over fewer than ten atoms.", "run_times": ["r²SCAN and HSE06 on the channel in our DFT code, 2 runs (3 to 12 atoms): 8 to 30 s each on 16 vCPUs (AMD EPYC, Intel Xeon).", "melt, quench and vibrations of the glass with PET-MAD, 6 runs (102 atoms): 1,970 to 2,643 s each on 4 vCPUs (AMD EPYC).", "r²SCAN relaxation of the glass in our DFT code, 6 runs (102 atoms): 142 to 890 s each on 16 vCPUs (AMD EPYC, Intel Xeon).", "levels of the glass in our DFT code, once with HSE06 and twice with dielectric-dependent PBE0, 6 runs (102 atoms): 246 to 553 s each on 16 vCPUs (AMD EPYC).", "melt and quench of the film with PET-MAD, 16 runs (114 atoms): 677 to 2,527 s each on 4 vCPUs (AMD EPYC, Intel Xeon).", "relaxation of the sheet on the film with PET-MAD and D3, 16 runs (150 atoms): 354 to 750 s each on 4 vCPUs (AMD EPYC).", "r²SCAN+rVV10 relaxation of the stack in our DFT code, 16 runs (150 atoms): 63 to 152 s each on 16 vCPUs (AMD EPYC, Intel Xeon)."]}